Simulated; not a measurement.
{"formula": "CuScSe2", "space_group": "C2/m", "property": "elastic stiffness", "method": {"name": "r²SCAN, from the stresses under strains of about 1% with the atoms relaxed, at 0 K", "program": "dft", "known_error": "In our tests of r²SCAN on semiconductors and insulators without moments, the bulk modulus was typically 6% from the measured one (167 crystals), and the shear modulus 4%, mostly too high (57)."}, "notes": ["The constants are the independent ones, in Voigt's notation, with x along a and y in the plane of a and b.", "The first three moduli are a polycrystal's, as Hill's means of Reuss's and Voigt's bounds, and they give the sound speeds and the Debye temperature. The hydrostatic bulk modulus is a single crystal's, in the limit of zero pressure. The minimum conductivity is Cahill's estimate of what vibrations alone would carry in the same solid fully disordered, at high temperature, and isn't the crystal's.", "An elastically stable crystal can still have unstable vibrations.", "The remaining notes are on the crystal's structure and ground state.", "r²SCAN puts Cu's and Ag's filled d levels too high, so such a compound's gap is typically 0.6 to 1.1 eV too narrow, and can close."], "structure": {"cell": {"a": 14.279, "b": 3.897, "c": 6.72, "beta": 117.37}, "sites": [["Cu", "4i", 0.061, 0, 0.3972], ["Sc", "4i", 0.2572, 0, 0.2658], ["Se", "4i", 0.1302, 0, 0.8047], ["Se", "4i", 0.3734, 0, 0.7131]], "relaxed_in": "r²SCAN", "starting_structure": "a calculated one from the Materials Project"}, "values": {"bulk_modulus_GPa": 61.6, "shear_modulus_GPa": 33.9, "young_modulus_GPa": 86.0, "poisson_ratio": 0.27, "elastically_stable": true, "elastic_constants_GPa": {"C11": 115, "C12": 50.6, "C13": 34.2, "C22": 129, "C23": 26.9, "C33": 96.4, "C44": 31.2, "C55": 31.9, "C66": 35.9, "C15": 6.5, "C25": -5.0, "C35": -3.2, "C46": -9.1}, "density_g_per_cm3": 5.33, "hydrostatic_bulk_modulus_GPa": 60.7, "bulk_modulus_bounds_GPa": [60.7, 62.6], "shear_modulus_bounds_GPa": [32.8, 35.0], "universal_anisotropy_index": 0.37, "bulk_over_shear_modulus": 1.82, "young_moduli_along_x_y_z_GPa": [86.3, 103, 84.3], "linear_compressibilities_along_x_y_z_per_TPa": [4.46, 4.45, 7.57], "longitudinal_sound_speed_km_per_s": 4.48, "transverse_sound_speed_km_per_s": 2.52, "mean_sound_speed_km_per_s": 2.81, "debye_temperature_K": 304, "minimum_lattice_thermal_conductivity_W_per_m_K": 0.7}, "measured": ["Measured on CuScSe2 (trigonal, P-3): density 5.39 g/cm³ (X-ray)."], "ground_state": {"method": "r²SCAN", "program": "dft", "energy_above_hull_meV_per_atom": 0, "magnetic_order": "none"}, "run_times": {"this_property": ["r²SCAN relaxation in a fixed cell for the elastic constants, 9 runs (8 atoms, 324 k-points): from 14 s (3 steps) to 37 s (5 steps) on 16 vCPUs (AMD EPYC), summing to 4.0 min."]}}